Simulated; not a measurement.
{"formula": "Ba3Sn2VO9", "space_group": "C2/m", "property": "refractive index and optical absorption", "method": {"name": "r²SCAN+U by independent particles, moved to HSE06's gap, without excitons, local fields, phonons or spin–orbit coupling", "program": "dft", "known_error": "We have no test on magnets, and in our tests on 54 other crystals with direct gaps over 1.2 eV, it missed the refractive index measured below the gap by 3% on average."}, "notes": ["The onsets share the error of HSE06's gap. In our tests on seven magnetic oxides of Ti or V, HSE06's gap was 0.9 to 2.2 eV wider than the measured one.", "The remaining notes are on the crystal's structure and ground state.", "r²SCAN+U can choose the wrong magnetic order, or give one to a crystal that really has none.", "A U can give moments to a compound with one d electron that really has none, as it does the metal SrVO₃, and VO₂, whose ions really pair.", "With a U, an order of the d orbitals can distort a crystal far more than it really does."], "caution": "Some of these results are doubtful; see the notes after them.", "values": {"refractive_index_at_long_wavelengths": 2.06, "electronic_permittivity": 4.24, "refractive_index_at_589_nm": 2.11, "refractive_index_at_589_nm_by_polarisation": {"at 18° from b": 2.08, "at 38° from c": 2.08, "at 35° from a": 2.16}, "birefringence_at_long_wavelengths": 0.072, "birefringence_at_589_nm": 0.085, "abbe_number": 28, "onset_of_direct_absorption_at_1_per_μm_eV": 4.16, "onset_above_band_gap_eV": 1.28, "onset_of_direct_absorption_at_10_per_μm_eV": 4.38, "direct_absorption_at_589_nm_per_μm": 0, "efficiency_of_an_ideal_solar_cell_0.5_μm_thick_by_direct_absorption_percent": 0.5}, "structure": {"cell": {"a": 9.933, "b": 5.789, "c": 7.057, "beta": 90.83}, "sites": [["Ba", "2a", 0, 0, 0], ["Ba", "4i", 0.3349, 0, 0.3358], ["Sn", "4i", 0.3329, 0, 0.8284], ["V", "2c", 0, 0, 0.5], ["O", "2b", 0, 0.5, 0], ["O", "4e", 0.25, 0.25, 0], ["O", "4i", 0.1541, 0, 0.6599], ["O", "8j", 0.0856, 0.2459, 0.3395]], "relaxed_in": "r²SCAN+U (U = 1 eV on V)", "starting_structure": "a calculated one from the Alexandria database"}, "ground_state": {"method": "r²SCAN+U", "program": "dft", "energy_above_hull_meV_per_atom": 60, "magnetic_order": "antiferromagnetic"}, "notes_on_the_results": {"notes": ["Every transition is moved up by 1.62 eV, which makes the least direct gap 2.90 eV, as in HSE06. The band gap in HSE06 is 2.87 eV, and without phonons nothing is absorbed between the two.", "The transition across r²SCAN+U's least direct gap is forbidden or nearly so: its Kane energy 2|p|²/m is under 0.01 eV. No transition at that point up to 3.0 eV higher has a mean Kane energy of 1 eV.", "Direct absorption that is under 1 per μm, but can still matter in a thick piece, begins at the least direct gap of 2.90 eV.", "Some polarisation reaches 1 per μm at 3.07 eV, but from 3.13 to 4.12 eV none does, and only at 4.22 eV do they all. The first polarisation lies at 29° from a and the last at 27° from b, 82° apart. In between, the strongest absorption falls back to 0.00 per μm, at 3.42 eV.", "Up to 10 eV, the mean ε₂, smoothed by 0.1 eV, has peaks of 4.2 at 6.0 eV and 2.8 at 7.3 eV.", "Sunlight (AM1.5G) offers 2.6 mA/cm² above the band gap of 2.87 eV, of which a film 500 nm thick on a mirror, with no reflection at its front, absorbs 0.2. With only the radiative loss of a perfect absorber with that gap, a film's efficiency would be 0.5%. That is as uncertain as the absorption near the edge.", "The shift exceeds the gap that it corrects, so the strength of the absorption near the edge is uncertain. Where that absorption is strong, the index is uncertain too, even at long wavelengths. In a magnet one shift for all transitions is crude, and those within an ion's own shell, which colour many such crystals, are missing.", "A weaker band lies below the main absorption, and the onset at 1 per μm may be either's.", "The remaining notes are on the crystal's structure and ground state.", "The crystal's relaxation began in space group P-3m1 with 15 atoms in the primitive cell, and didn't keep that symmetry."]}, "run_times": {"this_property": ["HSE06 single point with band energies (30 atoms, 18 k-points, bands at 7 k-points, spin-polarised): 62 s on 16 vCPUs (AMD EPYC).", "r²SCAN+U single point with independent-particle optics (30 atoms, 120 k-points, 60-point k-mesh for the optics, 253 bands, k·p interpolation between the k-points, spin-polarised): 2.8 min on 16 vCPUs (AMD EPYC).", "r²SCAN+U single point with independent-particle optics (30 atoms, 120 k-points, 1 k-point for the optics, 79 empty bands, spin-polarised): 2.3 min on 16 vCPUs (AMD EPYC).", "Together these used 98 vCPU-minutes."]}}